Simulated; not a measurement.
{"formula": "NiAuSi2", "space_group": "P-3m1", "property": "optical response and colour of a metal", "method": {"name": "r²SCAN", "program": "dft", "known_error": "In our tests on 21 metals, its reflectance near 633 nm missed the measured one by 4 percentage points in the median, but by 19 to 28 in copper, TiN and AuAl₂, and in an earlier test by 38 in VN."}, "notes": ["The spectrum is that of independent particles, without local fields or spin–orbit coupling. The free electrons' damping isn't calculated, but taken as 0.1 eV. The transitions between bands are smeared by 0.1 eV, and their lifetimes, which would smooth peaks and dips, are left out.", "A reflectance is a flat surface's at normal incidence, and the colour is that of its mirror reflection in daylight. They and ε are means over polarisations. The film is free-standing and has that mean ε, and the sunlight is AM1.5G. The sphere is far smaller than the wavelength, and a value for a range is a mean over photon energy.", "r²SCAN puts the filled d bands of Au too high, so any transitions from them begin too low, in a true metal by some tenths of an eV.", "The lowest plasmon is taken as the first energy at which ε₁ rises through zero with an ε₂ under 2, or under 5 if that zero is sharp. The strongest peak of energy loss can lie far higher. Over 8 eV ε₁ often grazes zero, so the plasmon can be many eV wide, and another zero could have counted. Its energy hasn't been tested against measurement."], "structure": {"cell": {"a": 3.671, "c": 5.073}, "sites": [["Ni", "1a", 0, 0, 0], ["Au", "1b", 0, 0, 0.5], ["Si", "2d", "1/3", "2/3", 0.1753]], "relaxed_in": "r²SCAN", "starting_structure": "a guess, made by putting other elements into another crystal's structure, and relaxing or resizing it with learned potentials"}, "values": {"unscreened_plasma_energy_of_free_electrons_eV": 6.2, "least_unscreened_plasma_energy_over_polarisations_eV": 4.26, "polarisation_of_plasmon_and_onset": "across c", "lowest_plasmon_eV": 18.45, "interband_onset_eV": null, "reflectance_percent": {"450 nm": 45, "550 nm": 56, "633 nm": 62, "650 nm": 62}, "permittivity_at_633_nm": {"ε1": -3.6, "ε2": 15}, "interband_ε2": {"0.5 eV": 31, "0.75 eV": 29, "1 eV": 35, "1.25 eV": 23, "1.5 eV": 17, "2 eV": 15, "3 eV": 14, "5 eV": 9.0}, "plasmonic_quality_−ε1/ε2_at_633_nm": 0.24, "colour_CIELAB": {"L*": 80, "a*": 2, "b*": 10, "C*": 10}, "sunlight_absorbed_by_an_opaque_piece_percent": 38, "daylight_through_a_10_nm_film_percent": 31, "width_of_hyperbolic_range_eV": 0.42, "absorption_of_a_small_sphere_in_water_um2_per_um3": {"400 to 700 nm": 18, "700 to 1350 nm": 3.6}, "mean_interband_ε2_from_800_to_2500_nm": 28}, "ground_state": {"method": "r²SCAN", "program": "dft", "energy_above_hull_meV_per_atom": 77, "magnetic_order": "none"}, "notes_on_the_results": {"notes": ["The free electrons' plasma energy is 6.20 eV (7.0 across c and 4.3 along c). The plasmon is given for light polarised across c, where the crystal conducts best. That polarisation's ε₁ first rises through zero at 2.82 eV, but with an ε₂ of 10 that is too damped to count as a plasmon. The lowest zero that is sharp, or has little loss, is the plasmon at 18.45 eV.", "For light polarised across c, the ε₂ of the transitions between bands is already over 1 at 0.3 eV, the lowest energy that is looked at, so no onset is given. A clear window, in which it stays under 1 just above the plasmon, is looked for only where the plasmon lies under 5 eV.", "At 633 nm, by axis, ε is −11 + 13i across c and 12 + 20i along c. Depending on the polarisation, it reflects 68% across c and 48% along c, a contrast of 20 points.", "The absorption of a small sphere of it in water has no strong, clear peak between 0.5 and 5 eV, but rises to 62 μm² per μm³ by 5 eV. The sphere's plasmon needs ε₁ near −3.5 and a small ε₂.", "From 1.13 eV to 1.55 eV the crystal is hyperbolic: ε₁ is negative for one polarisation and positive for another, and in both larger in size than ε₂. The loss matters least at 1.30 eV, where ε is −33 + 28i across c and 15 + 13i along c. Its lower end is set by the negative ε₁, and just beyond it ε is −41 + 42i across c. Its upper end is set by the positive ε₁, and just beyond it ε is 16 + 16i along c."]}, "run_times": {"this_property": ["r²SCAN single point with independent-particle optics (4 atoms, 1,152 k-points, 48 bands, k·p interpolation between the k-points): 36 s on 4 vCPUs (AMD EPYC)."]}}